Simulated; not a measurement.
{"formula": "Ba3(BO3)As", "space_group": "P6_3/mmc", "property": "Seebeck coefficient against doping and temperature", "of": {"carriers": "holes"}, "method": {"name": "Boltzmann equation at a constant relaxation time, on r²SCAN's bands with spin–orbit coupling", "program": "The DFT code and BoltzTraP2 26.3.1", "known_error": "In our only tests with gaps over 1 eV in r²SCAN, on three oxides and TiCoSb, whose gaps reach 2.2 eV, it fell short of all 14 measured coefficients, typically by a third. Our checks add no k-points between the lines that a note describes, so a value can occasionally be off by several times what they show, above all where many bands cross near an edge, as in a supercell."}, "notes": ["Each mass is that of one parabolic band with as many holes and the same conductivity or Seebeck coefficient.", "The values without an axis are for grains of all orientations side by side.", "While one sign of carrier conducts, the coefficient depends on how the relaxation time changes with energy, and not on its length. The second set of values has scattering in proportion to the density of states, which in doped crystals missed measurements by more, nearly always falling short, and sometimes had the wrong sign.", "The highest power factor is sought among the dopings of 10¹⁷ to 10²¹ per cm³ that give the coefficient the carriers' own sign, and leave the Fermi level within 0.5 eV of the gap.", "Doping only moves the Fermi level in the static crystal's bands, which is crude at 10²¹ per cm³. Phonon drag and polarons are left out, and whether the crystal can be so doped or so heated isn't calculated.", "The remaining notes are on the crystal's structure and ground state.", "The gap in r²SCAN is typically 20 to 30% too narrow, by our tests."], "structure": {"cell": {"a": 5.534, "c": 13.914}, "sites": [["Ba", "2b", 0, 0, 0.25], ["Ba", "4f", "1/3", "2/3", 0.6021], ["B", "2c", "1/3", "2/3", 0.25], ["As", "2a", 0, 0, 0], ["O", "6h", 0.4782, 0.9564, 0.25]], "relaxed_in": "r²SCAN", "starting_structure": "a measured one from the Crystallography Open Database"}, "values": {"net_doping_per_cm3": [1e+18, 1e+19, 1e+20, 1e+21], "seebeck_coefficient_microvolt_per_K": {"300 K": [641, 442, 244, 57], "600 K": [692, 493, 294, 95], "900 K": [720, 521, 322, 122]}, "seebeck_coefficient_with_scattering_by_density_of_states_microvolt_per_K": {"300 K": [640, 442, 244, 58], "600 K": [691, 493, 294, 89], "900 K": [712, 514, 315, 108]}, "seebeck_coefficient_by_axis_microvolt_per_K": {"a": {"300 K": [644, 446, 246, 55], "600 K": [694, 496, 297, 100], "900 K": [732, 533, 335, 144]}, "c": {"300 K": [640, 442, 243, 57], "600 K": [692, 493, 294, 94], "900 K": [718, 520, 321, 119]}}, "conductivity_over_relaxation_time_1e18_per_ohm_m_s": {"300 K": [0.036, 0.36, 3.6, 33], "600 K": [0.033, 0.33, 3.3, 30], "900 K": [0.03, 0.3, 2.9, 26]}, "conductivity_over_relaxation_time_by_axis_1e18_per_ohm_m_s": {"a": {"300 K": [0.0059, 0.059, 0.59, 5.5], "600 K": [0.0056, 0.056, 0.56, 5.1], "900 K": [0.0051, 0.051, 0.51, 4.6]}, "c": {"300 K": [0.096, 0.96, 9.5, 87], "600 K": [0.089, 0.89, 8.8, 80], "900 K": [0.079, 0.79, 7.8, 68]}}, "undoped_seebeck_coefficient_microvolt_per_K": {"900 K": 304}, "undoped_seebeck_coefficient_with_scattering_by_density_of_states_microvolt_per_K": {"900 K": 322}, "undoped_seebeck_coefficient_by_axis_microvolt_per_K": {"a": {"900 K": -502}, "c": {"900 K": 561}}, "undoped_conductivity_over_relaxation_time_1e18_per_ohm_m_s": {"900 K": 0.00022}, "undoped_conductivity_over_relaxation_time_by_axis_1e18_per_ohm_m_s": {"a": {"900 K": 8e-05}, "c": {"900 K": 0.0005}}, "undoped_carriers_of_each_sign_per_cm3": {"900 K": 4700000000000000.0}, "fermi_level_below_the_valence_band_top_eV": {"300 K": [-0.14, -0.08, -0.01, 0.11], "600 K": [-0.32, -0.2, -0.07, 0.1], "900 K": [-0.51, -0.33, -0.15, 0.08]}, "conductivity_mass_in_electron_masses": {"300 K": [0.78, 0.78, 0.79, 0.86], "600 K": [0.84, 0.84, 0.85, 0.94], "900 K": [0.95, 0.95, 0.96, 1.1]}, "seebeck_mass_in_electron_masses": {"300 K": [3.1, 3.1, 3.0, 1.9], "600 K": [2.3, 2.3, 2.3, 1.7], "900 K": [1.9, 1.9, 1.9, 1.5]}, "highest_power_factor_over_relaxation_time_1e10_W_per_m_K2_s": {"300 K": 24, "600 K": 39, "900 K": 47}, "doping_at_that_power_factor_per_cm3": {"300 K": 2e+20, "600 K": 4e+20, "900 K": 5e+20}, "seebeck_coefficient_at_that_power_factor_microvolt_per_K": {"300 K": 174, "600 K": 181, "900 K": 186}, "gap_of_these_bands_eV": 1.82}, "ground_state": {"method": "r²SCAN", "program": "dft", "energy_above_hull_meV_per_atom": 0, "magnetic_order": "none"}, "notes_on_the_results": {"notes": ["The bands have a gap of 1.82 eV, against a gap of 1.82 eV without spin–orbit coupling.", "The sums count the calculated bands' states within 1.2 eV of the band edges, with BoltzTraP2's limit on the Fermi function's argument (fd._FD_XMAX) set to 60. For the second set, our script finds the mean squared velocity at each energy in bins of 0.005 meV, on up to eight randomly shifted k-meshes.", "BoltzTraP2 interpolated the bands from 406 k-points that symmetry leaves distinct, and misses further points near the edges by about 2 meV. The crystal's lattice planes lie up to 13.9 Å apart, so each k-point near a band edge was put on a line of 12 across the zone, at right angles to those planes. As a check, the sums were repeated with lines of half as many, and with a Fourier series that is smoother from one line to the next, each time with other random shifts. That changes the given tables of Seebeck coefficients and conductivities by 5% or less, with a coefficient's size taken as at least 86 μV/K and at most 500.", "The undoped values hang on the gap, and the coefficient above all on the assumption that electrons and holes have the same relaxation time. At 900 K they hold only for a perfect crystal, since a real one's defects can outnumber so few carriers. At 300 and 600 K so few carriers cross the gap that they aren't given."]}, "run_times": {"this_property": ["r²SCAN+SOC single point with band energies, 5 runs (16 atoms, 32 k-points): from 15 s (bands at 16 k-points) to 2.7 min (bands at 138 k-points) on 16 vCPUs, summing to 5.3 min.", "BoltzTraP2, band interpolation and Boltzmann transport, 3 runs (16 atoms, 12 bands): from 11 s to 14 s (both of those: 406 irreducible k-points) on 4 vCPUs (AMD EPYC), summing to 38 s.", "Together these used 87 vCPU-minutes."]}}